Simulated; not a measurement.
{"formula": "Ba2ScSbO6", "space_group": "Fm-3m", "property": "point defect", "of": {"defect": "O vacancy"}, "method": {"name": "DD-RSH-CAM supercell at one k-point, with the atoms held where r²SCAN left them after a search in PBEsol, and corrected for its size", "program": "Our DFT code for the hybrid's energies, with VASP 6.6.1 for the search and the defect's orbitals, our DFT code for the band gap and the permittivities, and pydefect 0.10.1 for the correction", "known_error": "Seven anion vacancies' levels were 0.2 eV from measured ones on average. Those checks against measurement, and any on this hybrid's levels in the notes, took its energies from VASP, and weren't repeated with our DFT code's, which are used here."}, "notes": ["Charges from +2 to 0 were calculated, in a supercell of 60 atoms whose images lie 10.1 Å apart. There, at one mean-value k-point, away from Γ, VASP relaxed seven defect structures with PBEsol, and then, with r²SCAN, the best at each charge that the defect held. A relaxation stops, often at its first step in the second functional, once it is predicted to gain under 4 meV more in the first or 8 meV in the second, and that gain is counted. One that runs out of steps may have up to 50 meV left. The size correction (after Kumagai and Oba) uses a static permittivity of 20.", "In our tests on nine oxides of Zn, Cd or main-group metals, DD-RSH-CAM's gap was always wider than the measured one, by 0.7 eV on average. So this gap may be too wide, and levels may lie nearer one edge or both than is given.", "The remaining notes are on the crystal's structure and ground state.", "The gap in r²SCAN is typically 20 to 30% too narrow, by our tests."], "caution": "Some of these results are doubtful; see the notes after them.", "values": {"host_band_gap_eV": 6.84, "stable_charges": [2, 0], "further_charges_may_be_stable": true, "transition_levels": [{"charges": "+2/0", "above_valence_band_eV": 3.34, "below_conduction_band_eV": 3.5}]}, "structure": {"cell": {"a": 8.221}, "sites": [["Ba", "8c", 0.25, 0.25, 0.25], ["Sc", "4a", 0, 0, 0], ["Sb", "4b", 0.5, 0.5, 0.5], ["O", "24e", 0.257, 0, 0]], "relaxed_in": "r²SCAN", "starting_structure": "a calculated one from the Materials Cloud three-dimensional crystals database, as copied in the data set Massive Atomic Diversity"}, "ground_state": {"method": "r²SCAN", "program": "our DFT code", "energy_above_hull_meV_per_atom": 0, "magnetic_order": "none"}, "notes_on_the_results": {"notes": ["VASP then ran DD-RSH-CAM on three of the defect's structures and on the perfect cell, with the atoms held. Those are the states that were stable in r²SCAN or might become so, and the hybrid hasn't tested any other charge. The valence-band top is the perfect cell's highest level, moved by r²SCAN's step from its k-point to the true top, and the gap of 6.8 eV is DD-RSH-CAM's by our DFT code. These values leave out spin–orbit coupling, which hardly changes the ground state's gap. DD-RSH-CAM's share of exact exchange falls from 100% at short range to 24% at long range, which is the inverse of the crystal's electronic permittivity, and is half way between at 0.3 Å. Our DFT code then ran each of VASP's DD-RSH-CAM supercells again, with its own PAW files, starting from VASP's spins, and sought no other spin. The hybrid's energies and forces, the potentials for its size corrections and the perfect cell's levels are all our DFT code's. VASP's runs give only the shapes and heights of the defect's orbitals, which decide whether a state counts, and the atoms' shares of the spin.", "As the Fermi level rises through the gap, the defect's charge goes from +2 to 0. (+2/0) lies 3.34 eV above the valence-band top and 3.50 eV below the conduction-band bottom. It takes more than one electron at once, but there the charge +1 lies 0.00 eV higher, so near that a negative U isn't shown. No negative state was found to be stable in the gap.", "Counting from the valence-band top, the study from r²SCAN's energies, in HSE06's gap of 5.3 eV, has (+2/+1) at 2.33 eV; (+1/0) at 2.45 eV. That puts (+2/+1) 3.01 eV and (+1/0) 2.90 eV below HSE06's conduction-band bottom.", "At a charge of +2, its nearest Sb (at first 2.00 Å away) moves about 0.15 Å outwards, and its nearest Sc (at first 2.11 Å away) moves about 0.2 Å outwards. At a charge of 0, its nearest Sb (at first 2.00 Å away) moves about 0.15 Å inwards, and its nearest Sc (at first 2.11 Å away) moves about 0.15 Å outwards.", "At a charge of +1, DD-RSH-CAM leaves a force of 0.9 eV/Å, net of any in the perfect cell, on an atom of a localised state that misses being stable by 0.00 eV, so that state might gain up to some tenths of an eV by relaxing.", "No run was made at a negative charge, since the search stops where PBEsol shows no level of the defect's own for more electrons, so such a state isn't ruled out."]}, "run_times": {"this_property": ["Our DFT code, r²SCAN DFPT permittivity and Born charges with their ground state (10 atoms, 4×4×4 k-mesh, further k-points of its own for the field's response): 12 s on 4 vCPUs (Intel Xeon 6975P-C).", "Our DFT code, RPA@r²SCAN dielectric matrix at one q-point with its ground state (10 atoms, 4 k-points, 1,247 empty bands, 150 eV screening cutoff): 14 s on 16 vCPUs (Intel Xeon).", "Our DFT code, DD-RSH-CAM single point (10 atoms, 4×4×4 k-mesh): 24 s on 16 vCPUs (Intel Xeon).", "Our DFT code, HSE06 single point (10 atoms, 4×4×4 k-mesh): 12 s on 16 vCPUs (Intel Xeon).", "Our DFT code, r²SCAN single point with band energies (10 atoms, 5×5×5 k-mesh, bands at 4 k-points): 8 s on 4 vCPUs (Intel Xeon).", "Our DFT code, r²SCAN DFPT Γ-point phonons, permittivity and Born charges with their ground state (10 atoms, 4×4×4 k-mesh, further k-points of its own for the field's response): 37 s on 4 vCPUs (AMD EPYC).", "pydefect, finite-size charge corrections, 10 runs: 2 to 4 s each on 4 vCPUs, summing to 27 s.", "Our DFT code, DD-RSH-CAM single point of a supercell, 4 runs (1 k-point): from 1.8 min (60 atoms) to 7.0 min (59 atoms) on 4 vCPUs (Intel Xeon), summing to 18 min.", "Its runs, timed or not, include those on the perfect crystal, and the semilocal search for the defect's structures."]}}